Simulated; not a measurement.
{"formula": "La2RhCu3Sb4", "space_group": "P-4m2", "property": "band gap", "method": {"name": "HSE06, without phonons or spin–orbit coupling, but for the values that name the coupling", "program": "dft", "known_error": "In our tests HSE06 closed several narrow gaps, of up to 0.3 eV, and an optical one of 0.75 eV. A zero can also be false where the real crystal has a lower symmetry."}, "values": {"band_gap_eV": 0.0, "band_gap_with_spin_orbit_eV": 0.0}, "structure": {"cell": {"a": 4.61, "c": 10.303}, "sites": [["La", "2g", 0, 0.5, 0.234], ["Rh", "1a", 0, 0, 0], ["Cu", "1b", 0.5, 0.5, 0], ["Cu", "2g", 0, 0.5, 0.6281], ["Sb", "1c", 0.5, 0.5, 0.5], ["Sb", "1d", 0, 0, 0.5], ["Sb", "2g", 0, 0.5, 0.8739]], "relaxed_in": "r²SCAN", "starting_structure": "a calculated one from the Alexandria database"}, "ground_state": {"method": "r²SCAN", "program": "dft", "energy_above_hull_meV_per_atom": 116, "band_gap_eV": 0.0, "band_gap_with_spin_orbit_eV": 0.0, "magnetic_order": "none"}, "notes_on_the_results": {"notes": ["When HSE06 is made self-consistent with spin–orbit coupling, there is still no gap."]}, "run_times": {"this_property": ["HSE06 single point with band energies (10 atoms, 64 k-points, bands at 10 k-points): 81 s on 16 vCPUs (Intel Xeon).", "r²SCAN+SOC single point with band energies (10 atoms, 128 k-points, with a search for the band edges over many further k-points): 21 s on 16 vCPUs (Intel Xeon).", "HSE06+SOC single point with band energies (10 atoms, 64 k-points, bands at 4 k-points): 5.1 min on 32 vCPUs (Intel Xeon).", "Together these used 3.2 vCPU-hours."]}}